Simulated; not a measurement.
{"formula": "ZrCo3As2", "space_group": "C2/m", "property": "electric field gradients and quadrupole couplings", "method": {"name": "r²SCAN", "program": "dft", "known_error": "In our tests on 74 crystals, none a known magnet or with a U, 83 quadrupole couplings lay typically 10% from the measured ones, but small ones can be far off, and in four salts with nearly degenerate d orbitals Fe's Mössbauer splittings were mostly 1.6 to 3 times too large."}, "notes": ["The gradients are for atoms at rest. Vzz is the tensor's principal value of largest size. A coupling is the size of eQVzz/h, for the isotope's tabulated quadrupole moment Q (Stone, IAEA, INDC(NDS)-0833, 2021). A site's number counts its element's sites in the structure's order.", "The gradients are those of the magnetic state, whose order, uneven filling of the orbitals or slight distortion can give a site a gradient or an asymmetry that the structure's symmetry forbids. Where it makes a site's atoms differ, the largest is given. An NQR line leaves out the hyperfine field of that order, which would split it.", "The remaining notes are on the crystal's structure and ground state.", "r²SCAN puts the magnetic metals Cr, Fe and Co too low in energy beside many of their compounds, so one that has been made can seem unstable, most of all where that element is among its competing phases.", "r²SCAN can give a metal moments that are too large, or that the real one lacks, and can choose the wrong order."], "caution": "Some of these results are doubtful; see the notes after them.", "values": {"sites": {"Zr1": {"Vzz_1e21_V_per_m2": 9.51, "asymmetry": 0.84, "isotope": "91Zr", "quadrupole_coupling_size_MHz": 40.5, "highest_NQR_line_MHz": 11.0}, "Zr2": {"Vzz_1e21_V_per_m2": -2.87, "asymmetry": 0.32, "isotope": "91Zr", "quadrupole_coupling_size_MHz": 12.2, "highest_NQR_line_MHz": 3.59}, "Co1": {"Vzz_1e21_V_per_m2": 4.13, "asymmetry": 0.19, "isotope": "59Co", "quadrupole_coupling_size_MHz": 41.9, "highest_NQR_line_MHz": 8.95}, "Co2": {"Vzz_1e21_V_per_m2": -2.7, "asymmetry": 0.09, "isotope": "59Co", "quadrupole_coupling_size_MHz": 27.4, "highest_NQR_line_MHz": 5.87}, "Co3": {"Vzz_1e21_V_per_m2": -1.26, "asymmetry": 0.14, "isotope": "59Co", "quadrupole_coupling_size_MHz": 12.8, "highest_NQR_line_MHz": 2.73}, "Co4": {"Vzz_1e21_V_per_m2": 2.64, "asymmetry": 0.12, "isotope": "59Co", "quadrupole_coupling_size_MHz": 26.8, "highest_NQR_line_MHz": 5.74}, "Co5": {"Vzz_1e21_V_per_m2": -2.07, "asymmetry": 0.12, "isotope": "59Co", "quadrupole_coupling_size_MHz": 21.0, "highest_NQR_line_MHz": 4.49}, "As1": {"Vzz_1e21_V_per_m2": 4.52, "asymmetry": 0.56, "Vzz_axis": "at 59° to its shortest bond (to Co)", "isotope": "75As", "quadrupole_coupling_size_MHz": 34.0, "highest_NQR_line_MHz": 17.8}, "As2": {"Vzz_1e21_V_per_m2": -3.16, "asymmetry": 0.82, "Vzz_axis": "towards a neighbouring Co", "isotope": "75As", "quadrupole_coupling_size_MHz": 23.8, "highest_NQR_line_MHz": 13.1}, "As3": {"Vzz_1e21_V_per_m2": 5.02, "asymmetry": 0.21, "Vzz_axis": "at 77° to its shortest bond (to Co)", "isotope": "75As", "quadrupole_coupling_size_MHz": 37.8, "highest_NQR_line_MHz": 19.0}}}, "structure": {"cell": {"a": 15.115, "b": 3.711, "c": 9.149, "beta": 107.61}, "sites": [["Zr", "2a", 0, 0, 0], ["Zr", "4i", 0.1543, 0, 0.6925], ["Co", "2d", 0, 0.5, 0.5], ["Co", "4i", 0.0405, 0, 0.3348], ["Co", "4i", 0.215, 0, 0.39], ["Co", "4i", 0.3194, 0, 0.0322], ["Co", "4i", 0.3835, 0, 0.8017], ["As", "4i", 0.1979, 0, 0.1326], ["As", "4i", 0.3602, 0, 0.5437], ["As", "4i", 0.4595, 0, 0.2145]], "relaxed_in": "r²SCAN", "starting_structure": "a calculated one from the Alexandria database"}, "ground_state": {"method": "r²SCAN", "program": "dft", "energy_above_hull_meV_per_atom": 52, "magnetic_order": "ferrimagnetic"}, "notes_on_the_results": {"notes": ["By Löwdin's projections, As1's p orbital along the axis of Vzz holds 1.27 electrons, and the two across it 1.30 each on average; As2's p orbital along the axis of Vzz holds 1.29 electrons, and the two across it 1.27 each on average; As3's p orbital along the axis of Vzz holds 1.27 electrons, and the two across it 1.27 each on average. These counts move charge from anions to cations, so they compare only between sites with like neighbours, and to about 0.03 electron. In our tests an imbalance of under 0.2 electron followed the gradient poorly.", "At Zr1, Zr2, Co1, Co2, Co3, Co4 and Co5, a coarser mesh of k-points may change the gradient by up to a quarter, or by 0.04 × 10²¹ V/m² where it is small.", "Where the asymmetry is near 1, Vzz's sign and axis say little."]}, "run_times": {"this_property": ["r²SCAN single point with electric field gradients, 2 runs (18 atoms, spin-polarised): 3.5 min (432 k-points) and 8.8 min (960 k-points) on 16 vCPUs (Intel Xeon).", "r²SCAN single point (18 atoms, 432 k-points, spin-polarised): 4.3 min on 16 vCPUs (Intel Xeon).", "Together these used 4.4 vCPU-hours."]}}